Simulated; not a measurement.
{"step": "Si• + NH₃ → Si–NH₂ + H", "site": "a dangling bond on Si, backed by two Si and one Ge (a model of the Pb1 centre)", "place": "1.0 Å into the Si₀.₇₅Ge₀.₂₅ from interface 1, strained Si₀.₇₅Ge₀.₂₅(001) under SiO₂", "stack": "SiO₂ on strained Si₀.₇₅Ge₀.₂₅(001)", "series": ["a molecule that passivates one dangling bond and frees an H atom (at H109, a dangling bond on Si, backed by two Si and one Ge (a model of the Pb1 centre)) in a stack of SiO₂ on strained Si₀.₇₅Ge₀.₂₅(001), by the molecule", "the step X• + NH₃ → X–NH₂ + H (X is the site's own atom), at the dangling bonds in a stack of SiO₂ on strained Si₀.₇₅Ge₀.₂₅(001)", "X• + NH₃ → X–NH₂ + H (X is the site's own atom), at the dangling bond that H109 leaves in a stack of SiO₂ on Si(001) (model 3), and in stacks of the same bonding, by the channel's share of Ge"], "model": "The clean cell has 208 atoms and is 10.9 × 10.9 Å in the plane. It repeats 18 Å of Si₀.₇₅Ge₀.₂₅ and 12 Å of amorphous SiO₂, with no vacuum. In the plane the Si₀.₇₅Ge₀.₂₅ has r²SCAN's lattice constant of Si (a = 5.444 Å). The alloy is ordered, but its atoms that bond to the film's anions are all Si, and so are those that bear H. Its band edges are those of a 16-atom cell of another order, which in r²SCAN lay within 0.06 eV (about 10% of the gap) of the mean of six random 64-atom ones. The film is one small, fully bonded network of about 2.2 g/cm³, which stands in for the glass. The channel's atoms with one, two and three bonds to O number 2, 5 and 2 at interface 1, and 2, 5 and 0 at interface 2. The cell has the bonds of a model of SiO₂ on Si(001). That is one of 48 networks that were annealed by switching bonds under a model of springs, with six H atoms on chosen sorts of site. The learned potential PET-MAD relaxed the lowest, and r²SCAN chose among eight for a low energy, a clean gap, a small field in the channel and a usual density. The cell was aged until 47 anneals and pushes with PET-MAD proposed nothing that r²SCAN put 0.01 eV lower. r²SCAN then relaxed its atoms and its period. A real interface has many local structures, and this is only one. The disorder of so small a cell leaves a built-in field of about 0.5 V/nm in the film, in HSE06, which shifts its levels with depth. The alloy's order has two planes of pure Si and two of half Ge in turn, which a trend with depth will follow. The three planes beside interface 2 have no Ge.", "method": "Plane-wave PAW DFT in our DFT code, with waves that fade out about a cutoff of 510 eV and end at 561, the one k-point (¼, ¼, ¼) and 0.01 eV of Gaussian smearing. A model of springs sketched routes for this step, with its possible partners and the sides from which they meet. PET-MAD and another learned potential followed those, and proposed 7 routes. The meta-GGA r²SCAN took a single point at each one's top, and relaxed the ends of each, with all atoms free in a fixed lattice. It ran a climbing-image nudged elastic band of five inner images on 2 of them, and the one with about the lowest top is given, with a preference for the named bonds and for low ends. The screened hybrid HSE06 then relaxed that route's ends and band again. The values in the double range-separated hybrid HISS and the long-range corrected hybrid LC-ωPBE are single points on HSE06's structures. The values in r²SCAN+rVV10 and the GGA RPBE are single points on r²SCAN's structures. The periodic images of each stage's fitted dipole are removed by this study's own model of layered dielectrics. Every functional's start, top and end were solved with a search for lower electronic states. This is one step at one site of one model, and another mechanism can be lower. The energies have no vibrations, tunnelling or temperature.", "known_errors": "Against 10 measured activation energies of H₂'s reaction with dangling bonds and of the H's loss, with zero-point terms, HSE06 was 0.35 eV off on average (16% of their size). That missed our marks, but beat predicting no change between like cases. The others' mean misses were: HISS 0.36 eV (17%), r²SCAN 0.39 eV (18%). At the Si and Ge of a channel, its barriers counted from H₂ in the gas were on average 0.33 eV too low (21%), and its energies to free an H atom 0.48 eV too high (18%). Some of the measured barriers count from H₂ dissolved in the oxide, which could move that first error by 0.1 eV (6%) either way. Those are all in Si, SiGe, SiC or SiO₂, and no other material's, passivant's or step's energy was checked. In 162 cases drawn at random, a wider search from another seed found a top over 0.1 eV lower in r²SCAN for 11, by up to 1.05 eV (65% of its barrier). In 124 cases, VASP's r²SCAN barrier on the same structures differed by 0.01 eV on average (0.9%). A site alone was relaxed once from the clean stack's structure, with no search for lower forms. ", "notes": ["In HSE06 and r²SCAN the step between the relaxed ends differs from its name, as Si97–Si102 also breaks.", "In HSE06 and r²SCAN the H that is given off ends bonded to Si102, and not as a free atom.", "In HSE06, HISS, r²SCAN, r²SCAN+rVV10 and RPBE the end has an electron in the stack's own bands, or on atoms further from the site. Its energy then may depend on this thin cell, so no barrier or reaction energy uses it.", "In LC-ωPBE the end has spin or a change of bonds elsewhere in the stack. Its energy then depends on this thin cell, so no barrier or reaction energy uses it."], "conventions": "The reaction energy is the end's less the start's. Each is this route's own local minimum, with the reactants or the products side by side, and their lowest form can lie well under it. Atoms keep their numbers in the clean stack, but for added ones and the site's own H, which follow those, and z runs across the layers. Each near atom is given in one periodic image, so a bond may cross the cell's edge. An IAO charge is an atom's charge in our DFT code's intrinsic atomic orbitals.", "bonds_in_HSE06": {"broken": ["Si97–Si102", "N209–H212"], "formed": ["Si102–N209", "Si102–H212"]}, "barrier_eV": {"HSE06": 1.77, "HISS": 1.89, "LC-ωPBE": 1.89, "r²SCAN": 1.69, "r²SCAN+rVV10": 1.69, "RPBE": 1.61}, "eV over the neutral dangling bond alone and NH₃ in the gas": {"start": {"HSE06": 0.18, "HISS": 0.11, "LC-ωPBE": 0.09, "r²SCAN": -0.02, "r²SCAN+rVV10": -0.27, "RPBE": 0.72}, "top": {"HSE06": 1.95, "HISS": 2.0, "LC-ωPBE": 1.98, "r²SCAN": 1.66, "r²SCAN+rVV10": 1.42, "RPBE": 2.34}}, "agreement_of_the_functionals": {"spread_of_the_barrier": "0.28 eV, or 16% of HSE06's barrier"}, "paths": {"HSE06": {"distance_along_it_angstrom": [0.0, 2.06, 3.6, 4.75, 5.89, 7.14, 8.48], "uncorrected_energy_eV": [0.0, 0.08, 1.76, 0.71, 0.08, -0.36, -0.45], "lengths_angstrom": {"Si97–Si102": [2.36, 2.34, 2.33, 2.6, 3.06, 3.19, 3.18], "Si102–N209": [3.03, 2.87, 2.54, 2.43, 1.93, 1.9, 1.88], "Si102–H212": [3.12, 2.52, 1.59, 1.45, 1.44, 1.46, 1.47], "N209–H212": [1.01, 1.02, 1.6, 2.55, 2.49, 2.63, 2.65]}}, "r²SCAN": {"distance_along_it_angstrom": [0.0, 1.1, 2.32, 3.55, 4.97, 6.62, 8.2], "uncorrected_energy_eV": [0.0, 0.03, 0.16, 1.68, 0.53, -0.32, -0.46], "lengths_angstrom": {"Si97–Si102": [2.36, 2.35, 2.34, 2.33, 2.58, 3.2, 3.18], "Si102–N209": [3.02, 2.93, 2.83, 2.55, 2.08, 1.91, 1.89], "Si102–H212": [3.08, 2.7, 2.45, 1.59, 1.45, 1.46, 1.47], "N209–H212": [1.01, 1.01, 1.02, 1.6, 2.52, 2.61, 2.66]}}}, "hydrogen's_vibrations_in_r²SCAN": {"moving_atoms_with_all_others_held": ["H212"], "harmonic_modes_per_cm": {"start": [1008, 1185, 3414], "top": ["1047i", 719, 1735], "end": [679, 762, 2253]}, "zero_point_energy_to_add_eV": {"barrier": {"H": -0.195, "D": -0.138}, "reverse_barrier": {"H": -0.077, "D": -0.054}, "reaction_energy": {"H": -0.119, "D": -0.084}}}, "rates": {"about": "Estimates as (kT/h) exp(−barrier/kT), with any zero-point term above, and with no entropy or tunnelling. They are for atoms that already lie as at that end, so the supply of a reactant isn't in them. A barrier under 0.15 eV has none, nor has a path with no top between its ends, or an end that is held or that lies over a dip. The isotope ratio is from the harmonic partition functions of the modes above. An error of 0.1 eV is a factor of 18 at 125 °C, and of 6 at 400 °C.", "forward at 125 °C": {"log10_per_second": {"HSE06": -7.0, "HISS": -8.5, "LC-ωPBE": -8.5, "r²SCAN": -6.0, "r²SCAN+rVV10": -6.0, "RPBE": -5.0}, "spread_in_decades": 3.5, "rate_over_that_with_D_for_every_moving_H": 5.2}, "forward at 400 °C": {"log10_per_second": {"HSE06": 1.4, "HISS": 0.5, "LC-ωPBE": 0.5, "r²SCAN": 2.0, "r²SCAN+rVV10": 2.0, "RPBE": 2.6}, "spread_in_decades": 2.1, "rate_over_that_with_D_for_every_moving_H": 2.7}}, "electrons_in_HSE06": {"gap of Si₀.₇₅Ge₀.₂₅, eV": 0.91, "start": {"iao_charges": {"N209": -0.72, "H210": 0.32, "H211": 0.33, "H212": 0.31, "Si102": -0.12}, "hirshfeld_spins": {"Si102": 0.56}, "localised orbitals over the valence edge of Si₀.₇₅Ge₀.₂₅": [{"eV": -0.18, "spin": "up", "filling": 1.0, "largest_shares": {"Si102": 0.31, "Si81": 0.05, "Si94": 0.05, "Ge91": 0.05}}]}, "top": {"iao_charges": {"N209": -0.65, "H210": 0.31, "H211": 0.32, "H212": 0.04, "Si102": 0.03}, "hirshfeld_spins": {"N209": 0.48, "Si102": 0.19, "H212": 0.09}, "localised orbitals over the valence edge of Si₀.₇₅Ge₀.₂₅": [{"eV": 0.89, "spin": "down", "filling": 0.0, "largest_shares": {"N209": 0.28, "H212": 0.15, "Si102": 0.14, "Si94": 0.07}}]}, "end": {"iao_charges": {"N209": -0.82, "H210": 0.36, "H211": 0.34, "H212": -0.12, "Si102": 0.49}, "hirshfeld_spins": {"Si77": 0.03, "Si75": 0.03, "Si76": 0.03, "Si78": 0.03}}}, "ends_in_HSE06": {"start": [{"atom": "N209", "bonds_angstrom": {"H211": 1.012, "H212": 1.013, "H210": 1.016, "Si97": 2.045}, "bond_angles_degrees": [103.7, 106.5, 108.5, 108.7, 109.9, 118.4]}, {"atom": "H210", "bonds_angstrom": {"N209": 1.016}}, {"atom": "H211", "bonds_angstrom": {"N209": 1.012}}, {"atom": "H212", "bonds_angstrom": {"N209": 1.013}}, {"atom": "Si102", "bonds_angstrom": {"Si94": 2.309, "Ge91": 2.352, "Si97": 2.357}, "bond_angles_degrees": [106.4, 112.8, 115.9]}], "end": [{"atom": "N209", "bonds_angstrom": {"H210": 1.022, "H211": 1.022, "Si97": 1.841, "Si102": 1.881}, "bond_angles_degrees": [104.8, 107.2, 107.9, 109.1, 109.9, 117.1]}, {"atom": "H210", "bonds_angstrom": {"N209": 1.022}}, {"atom": "H211", "bonds_angstrom": {"N209": 1.022}}, {"atom": "H212", "bonds_angstrom": {"Si102": 1.472}}, {"atom": "Si102", "bonds_angstrom": {"H212": 1.472, "N209": 1.881, "Si94": 2.303, "Ge91": 2.319}, "bond_angles_degrees": [103.8, 103.9, 104.7, 105.6, 111.8, 125.0]}]}, "near_atoms_in_HSE06_angstrom": {"start": {"H212": [2.42, 0.41, 0.32], "Si102": [-0.05, -0.49, -1.35], "N209": [2.07, -0.41, 0.81], "H211": [1.34, -0.12, 1.44], "H210": [2.87, -0.72, 1.36], "O191": [-0.44, 2.11, 0.88], "O152": [-2.51, 0.21, 0.88], "Si97": [1.66, -1.89, -0.54], "Si125": [-2.03, 1.76, 1.09], "Ge91": [1.02, 1.24, -2.52], "O197": [1.15, -2.85, 0.71], "Si94": [-1.69, -1.53, -2.59], "O190": [1.93, 2.98, 0.1], "O108": [3.27, -1.63, -0.89], "Si99": [2.65, 2.41, -1.25], "O177": [1.41, -1.83, 3.1], "Si138": [0.83, -3.07, 2.25], "Si123": [-3.79, -0.81, 0.8], "O171": [-3.31, -2.21, 0.16], "O107": [1.68, -3.1, -1.71], "O173": [-0.78, -3.18, 2.54], "O208": [3.83, 1.39, -0.73], "O166": [2.38, 0.54, 3.68], "Ge103": [-3.11, 2.95, -0.76], "Si90": [3.86, -1.26, -2.4], "Si124": [2.62, -1.07, 3.85], "Si85": [-3.07, -0.05, -3.79], "O203": [-5.05, -0.2, 0.01], "Ge95": [-4.27, 1.57, -2.46], "Si98": [5.04, 0.39, -1.29], "O157": [4.02, -1.39, 3.07], "Si127": [-5.35, -1.92, 3.22]}, "top, those over 0.1 Å from the start": {"H212": [0.0, 0.0, 0.0], "Si102": [0.01, -0.59, -1.47], "N209": [1.42, -0.38, 0.63], "H211": [1.06, -0.41, 1.57], "H210": [1.96, 0.47, 0.5], "Si97": [1.66, -1.99, -0.6], "O197": [1.13, -2.95, 0.63], "O108": [3.23, -1.53, -0.82], "O177": [1.46, -1.82, 2.98], "O107": [1.89, -3.23, -1.73], "O166": [2.41, 0.57, 3.55], "Si124": [2.65, -1.05, 3.74]}, "end, those over 0.1 Å from the start": {"H212": [-1.38, 0.83, -0.99], "Si102": [-0.41, -0.09, -1.62], "N209": [0.49, -0.86, -0.16], "H211": [-0.22, -1.2, 0.49], "H210": [0.97, -0.11, 0.35], "O191": [-0.43, 2.17, 0.98], "O152": [-2.43, 0.21, 1.0], "Si97": [1.68, -2.22, -0.52], "Ge91": [1.14, 1.31, -2.64], "O197": [1.38, -3.22, 0.69], "Si94": [-1.73, -1.62, -2.72], "O108": [3.13, -1.62, -0.77], "O177": [1.55, -1.66, 2.71], "Si138": [0.99, -3.1, 2.26], "O171": [-3.2, -2.15, 0.15], "O107": [1.34, -2.89, -1.91], "O173": [-0.61, -3.14, 2.51], "O208": [3.84, 1.38, -0.62], "O166": [2.48, 0.7, 3.43], "Si90": [3.85, -1.25, -2.3], "Si124": [2.67, -0.92, 3.61], "O203": [-4.99, -0.17, 0.1], "Si98": [5.05, 0.39, -1.18], "O157": [4.13, -1.31, 3.03]}}, "other_routes_in_r²SCAN": ["Its end relaxed to quite another structure.", "Its start relaxed to quite another structure.", "Its top lies 0.03 eV over the given one's, and in it Si102–N209 doesn't change as named."], "run_times": ["r²SCAN relaxation in our DFT code (208 atoms): 37 s on 16 vCPUs (AMD EPYC).", "r²SCAN single point with a search for lower states in our DFT code, 5 runs (207 to 211 atoms): 97 to 198 s each on 16 vCPUs (AMD EPYC).", "sketches of the reaction's routes from a model of springs: 4 s on 2 vCPUs (AMD EPYC).", "searches for saddles and their ends with a learned potential, and not DFT (211 atoms): 162 s on one shared H100.", "r²SCAN single point in our DFT code, 7 runs (211 atoms): 53 to 152 s each on 16 vCPUs (AMD EPYC, AMD EPYC 9755, Intel Xeon).", "r²SCAN relaxation of a reaction's end in our DFT code, 15 runs (207 to 211 atoms): 128 to 2,328 s each on 16 vCPUs (AMD EPYC, AMD EPYC 9755, Intel Xeon, Intel Xeon 6975P-C).", "search of the reaction's routes with the learned potential PET-MAD (211 atoms): 806 s on 16 vCPUs (AMD EPYC).", "r²SCAN elastic band in our DFT code, 2 runs (211 atoms): 3,663 to 4,365 s each on 16 vCPUs (Intel Xeon).", "HSE06 relaxation in our DFT code (208 atoms): 221 s on 16 vCPUs (AMD EPYC).", "HSE06 single point with a search for lower states in our DFT code, 5 runs (207 to 211 atoms): 30 to 36 s each on one H100.", "HSE06 relaxation of a reaction's end in our DFT code, 2 runs (211 atoms): 798 to 1,415 s each on 16 vCPUs (AMD EPYC, Intel Xeon).", "HSE06 elastic band in our DFT code (211 atoms): 224 s on one H100.", "HSE06 relaxation of a reaction's end in our DFT code (207 atoms): 23 s on one H200.", "HISS single point with a search for lower states in our DFT code, 3 runs (211 atoms): 45 to 48 s each on one H100.", "HISS single point with a search for lower states in our DFT code, 2 runs (207 to 208 atoms): 44 to 58 s each on one H200.", "RPBE single point with a search for lower states in our DFT code, 5 runs (207 to 211 atoms): 51 to 197 s each on 16 vCPUs (AMD EPYC, Intel Xeon).", "r²SCAN+rVV10 single point with a search for lower states in our DFT code, 5 runs (207 to 211 atoms): 75 to 229 s each on 16 vCPUs (AMD EPYC, Intel Xeon).", "LC-ωPBE single point with a search for lower states in our DFT code, 3 runs (211 atoms): 64 to 83 s each on one H100.", "LC-ωPBE single point with a search for lower states in our DFT code, 2 runs (207 to 208 atoms): 60 to 63 s each on one H200.", "r²SCAN displacements of hydrogen in our DFT code, 3 runs (211 atoms): 221 to 587 s each on 16 vCPUs (AMD EPYC, Intel Xeon)."]}